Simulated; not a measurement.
{"formula": "C8H8N2O3", "space_group": "P-1", "property": "Bader charges", "method": {"name": "r²SCAN+rVV10, with Bader's analysis of the density", "program": "our DFT code", "known_error": "In our tests on over 100 crystals, our DFT code's and VASP's mean charges of an element differed by 0.01 e in the median, and by about 0.3 e at most, in perchlorates, where our DFT code's match a calculation with all the electrons."}, "notes": ["Sites are numbered by element in the order of the structure's list, and are given only where an element's atoms differ by 0.05 e or more.", "A Bader charge is not an oxidation state: in a salt it's usually smaller, and in an alloy it also counts how the atoms share the space.", "Our own script averages the atoms' charges, and gives any maximum of the density on a bond between two like atoms of a non-metal or metalloid to those atoms.", "The remaining notes are on the crystal's structure and ground state.", "In a crystal of molecules, the gap in r²SCAN+rVV10 was typically 35 to 45% narrower than by G₀W₀ in our tests."], "values": {"mean_charges_e": {"C": 0.47, "H": 0.34, "O": -1.26, "N": -1.37}, "charges_of_unlike_sites_e": {"C1": 0.41, "C2": 0.41, "C3": 0.01, "C4": 1.12, "C5": 0.01, "C6": -0.02, "C7": -0.01, "C8": 1.86, "H1": 0.58, "H2": 0.09, "H3": 0.63, "H4": 0.64, "H5": 0.57, "H6": 0.07, "H7": 0.07, "H8": 0.08}, "mean_basin_volumes_Å3": {"C": 9.2, "H": 4.2, "O": 18.1, "N": 13.3}}, "structure": {"cell": {"a": 4.417, "b": 8.608, "c": 10.603, "alpha": 70.96, "beta": 87.37, "gamma": 89.64}, "sites": [["C", "2i", 0.0113, 0.2345, 0.1542], ["C", "2i", 0.0857, 0.2171, 0.2854], ["C", "2i", 0.135, 0.1331, 0.0867], ["C", "2i", 0.25, 0.5864, 0.7774], ["C", "2i", 0.2899, 0.0996, 0.354], ["C", "2i", 0.3342, 0.0144, 0.1563], ["C", "2i", 0.413, -0.0011, 0.287], ["C", "2i", 0.4766, 0.4578, 0.7729], ["H", "2i", 0.0696, 0.6564, 0.5804], ["H", "2i", 0.0742, 0.1466, -0.0142], ["H", "2i", 0.1723, 0.3672, 0.5921], ["H", "2i", 0.1779, 0.658, 0.3826], ["H", "2i", 0.3023, 0.6032, 0.971], ["H", "2i", 0.3427, 0.0889, 0.4551], ["H", "2i", 0.43, 0.9284, 0.1105], ["H", "2i", 0.4267, 0.0955, 0.6651], ["O", "2i", 0.0006, 0.6893, 0.4282], ["O", "2i", 0.3682, 0.5994, 0.1272], ["O", "2i", 0.4921, 0.4244, 0.6661], ["N", "2i", 0.0807, 0.669, 0.6765], ["N", "2i", 0.1982, 0.6416, 0.8804]], "relaxed_in": "r²SCAN+rVV10", "starting_structure": "a measured one from the Crystallography Open Database"}, "ground_state": {"method": "r²SCAN+rVV10", "program": "our DFT code", "energy_above_hull_meV_per_atom": 156, "magnetic_order": "none"}, "run_times": {"this_property": ["Our DFT code, r²SCAN+rVV10 single point with Bader charges (42 atoms, 112 k-points): 16 s on 16 vCPUs (AMD EPYC)."]}}